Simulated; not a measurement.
{"material": "amorphous SiO₂/largely crystalline HfO₂ with an oxide layer of 50% B and 50% Pa, at 3.6×10¹⁴ cations/cm²", "family": "thinner and thicker dipole layers between amorphous silica and largely crystalline hafnia", "design": {"dopant": "Pa", "codopant": "B", "share": 50, "cations": 4}, "added_cations_1e14_per_cm2": {"B": 1.81, "Pa": 1.81}, "method": "Learned potentials made this structure. NEP89 quenched the two films, and PET-MAD relaxed them, and then, with every mass set to 25 u, melted the middle of the stack at 5000 K, held it at 3200 K for 4.5 ps, cooled it to 1400 K in 9 ps and then to 100 K, and relaxed it. r²SCAN at 500 eV (PAW, Γ point, dipole correction) then relaxed it for up to 12 steps, towards 0.12 eV/Å. Atoms tagged 0 stayed where the potentials put them, and those tagged 2 moved as one body. The undoped stacks' and crystalline oxides' values were calculated beforehand in the DFT code, with the same PAW files. A threshold shift is the vacuum step of a blank, which is the same stack with a layer of HfO₂, less this stack's. The blank's layer has as many cations as this one. What HSE06 adds to the blank is taken from a blank with eight. No cell was tested for whether bonds still join the silica to the hafnia.", "check_against_measurements": "At this dose the method failed its check. With La, Al and Y, mean shifts from the blank were 0.165 V off, where predicting no shift gives 0.166, though the three came out in the measured order. From the stack with no layer, which wasn't the check's zero, they were 0.05 V off. The measured values were interpolated or scaled from other doses, and the other elements and quantities are unchecked at this one. No measured shift was compared for B. No measured shift was compared for Pa.", "limits": "There is no silicon channel, gate metal or fixed charge, and the layer was put at the interface by hand. The potentials have no explicit long-range electrostatics. PET-MAD's energies favour large dipoles more than r²SCAN's do, so it probably exaggerates differences between layers. The slab's free faces can set its gap. The melt's height is fixed by an assumed volume for each oxide, which the added thickness mostly repeats.", "note": "This is one small glass. Its step scatters from glass to glass by 0.6 to 1.2 V, depending on the layer, so only the mean of many is a prediction. A state's shares are as the DFT code divides it among the atoms, and another division would give other shares.", "zero_of_the_shifts": "The blank only adds HfO₂ to HfO₂, which should shift nothing, yet its vacuum step lies 0.21 ± 0.05 V from that of the stack with no layer, for an unknown cause. So the zero of these shifts is unsure by about that much, and those from the blank were mostly more negative than the measured ones.", "threshold_shift_of_all_cells_V": {"mean": -0.231, "standard_error": 0.065, "cells": 126, "mean_from_the_stack_with_no_layer": -0.014}, "r2SCAN": {"vacuum_step_hafnia_less_silica_eV": -0.571, "slab_gap_eV": 2.576, "highest_filled_state_shares": {"Si": 0.0, "O": 0.94, "Hf": 0.05, "B": 0.0, "Pa": 0.0}, "lowest_empty_state_shares": {"Si": 0.0, "O": 0.09, "Hf": 0.0, "B": 0.0, "Pa": 0.9}, "threshold_shift_V": -0.611, "largest_force_left_eV_per_angstrom": 0.098, "dopants": {"B": {"effective_coordination_number": 2.94, "oxygen_bond_angstrom": 1.38, "share_of_its_oxygens_on_Si": 0.5, "share_of_its_oxygens_on_Hf": 0.5}, "Pa": {"effective_coordination_number": 4.86, "oxygen_bond_angstrom": 2.14, "share_of_its_oxygens_on_Si": 0.33, "share_of_its_oxygens_on_Hf": 0.56}}, "Si_O_Si_bridges": 42, "oxygens_on_one_Si": 12, "O_O_bonds": 0}, "structure_from_the_learned_potentials": {"cell_angstrom": [10.5, 10.5, 28.0], "elements": "Si Si O O O Si O Si Si O O Si O O Si O O O O O O Si O O Si Si Si Si O O O Si O O O O Si O Si O O O O O Si O O O Si O O Si O Si O O Si O O O Si O Si O O O O O Si O Si O O O O Hf O Hf O Hf O O Hf O Hf Hf O O Hf O O O Hf O Hf O Hf O O O Hf O Hf O Hf Hf O Hf O O O O O O O O O O O O Hf O O O O Hf Hf O O Hf O O O Hf Hf Hf O Hf O O Hf O O O O B O Pa O O O O B O O Pa", "tags": "011011000100011110110110101111011001110111111100100100111010000011000100212111112222122221121212211111221112212111212121221212121222212221112211111111111111", "positions_angstrom": [[5.265, 9.789, 6.248], [7.379, 5.893, 9.253], [10.114, 7.156, 14.269], [4.364, 3.748, 6.653], [8.382, 5.38, 10.403], [10.425, 3.617, 13.027], [2.082, 4.79, 7.304], [4.171, 7.804, 8.262], [0.012, 1.104, 6.975], [2.848, 10.154, 12.149], [4.382, 6.175, 7.981], [0.307, 8.926, 5.984], [2.952, 1.602, 7.458], [8.701, 0.45, 14.268], [8.782, 9.559, 11.015], [0.537, 10.152, 16.973], [5.09, 6.504, 11.978], [5.263, 8.869, 7.626], [7.308, 9.847, 16.653], [9.613, 0.34, 11.621], [6.665, 4.502, 8.774], [1.445, 6.059, 11.844], [1.784, 2.919, 9.215], [0.81, 10.486, 6.087], [9.97, 0.561, 13.209], [8.231, 9.89, 6.22], [10.371, 8.214, 13.123], [5.229, 7.645, 10.839], [2.868, 5.617, 11.239], [0.202, 2.013, 13.288], [0.596, 0.721, 8.473], [4.769, 1.067, 15.521], [9.926, 3.652, 11.464], [3.448, 6.298, 5.612], [4.139, 8.991, 5.322], [5.004, 9.081, 11.579], [3.963, 10.434, 11.041], [2.673, 6.884, 14.369], [2.056, 1.378, 8.791], [1.236, 7.619, 12.33], [9.238, 8.621, 9.754], [2.234, 9.556, 15.625], [6.447, 7.113, 9.875], [1.079, 4.895, 12.972], [9.88, 4.791, 10.3], [7.062, 2.234, 10.429], [1.498, 8.148, 5.192], [10.365, 4.466, 8.78], [7.75, 0.569, 15.596], [6.758, 9.815, 5.562], [2.825, 8.132, 7.403], [6.028, 3.303, 9.698], [8.307, 6.558, 8.073], [2.994, 7.885, 5.795], [3.963, 7.891, 9.828], [3.017, 0.45, 9.771], [4.296, 5.052, 11.78], [8.932, 0.849, 6.612], [9.009, 8.463, 12.23], [9.318, 9.075, 5.294], [3.603, 5.219, 6.873], [0.397, 2.699, 6.865], [4.455, 2.186, 7.26], [5.073, 0.924, 6.423], [5.029, 4.083, 10.716], [0.365, 5.998, 10.673], [5.297, 2.321, 8.659], [10.45, 8.149, 7.402], [1.056, 3.74, 7.973], [7.326, 10.298, 10.746], [9.045, 8.014, 8.231], [8.076, 9.159, 7.653], [2.154, 5.66, 22.748], [3.875, 4.85, 17.202], [9.15, 5.66, 22.744], [0.522, 5.595, 15.169], [5.009, 8.12, 14.994], [3.777, 6.107, 18.786], [3.724, 7.629, 17.195], [7.554, 0.412, 18.587], [9.143, 2.851, 22.804], [2.148, 0.41, 22.754], [0.401, 1.702, 22.382], [0.405, 0.448, 20.798], [9.217, 3.213, 17.662], [9.156, 9.539, 21.284], [9.154, 0.412, 22.756], [0.4, 3.175, 20.996], [3.902, 6.95, 22.38], [6.984, 6.964, 16.81], [5.59, 7.133, 18.838], [5.651, 8.1, 22.807], [7.38, 6.014, 18.561], [5.647, 0.41, 22.74], [1.903, 8.446, 17.457], [7.409, 0.443, 20.798], [2.152, 4.288, 21.277], [7.456, 4.207, 17.441], [0.648, 2.355, 17.993], [9.113, 6.946, 18.692], [5.518, 3.523, 17.417], [5.78, 9.75, 19.038], [9.147, 4.286, 21.278], [7.388, 5.696, 20.798], [0.31, 5.918, 18.648], [4.185, 0.626, 18.686], [9.191, 9.767, 19.125], [5.645, 4.29, 21.281], [2.154, 2.852, 22.805], [0.815, 6.954, 16.789], [2.152, 8.102, 22.806], [2.184, 4.457, 15.387], [4.527, 10.476, 16.764], [6.01, 1.749, 18.341], [7.406, 8.421, 20.995], [8.989, 1.788, 19.115], [5.647, 5.658, 22.759], [4.173, 0.386, 14.198], [3.89, 0.441, 20.793], [9.288, 4.48, 19.218], [5.652, 9.532, 21.277], [5.644, 2.85, 22.805], [1.988, 7.228, 19.076], [3.903, 8.417, 20.987], [0.059, 4.598, 16.941], [3.897, 1.701, 22.374], [2.239, 3.223, 17.038], [3.899, 3.164, 20.979], [5.514, 4.587, 19.149], [7.401, 6.95, 22.382], [0.405, 8.421, 20.985], [0.406, 5.698, 20.793], [7.394, 3.17, 20.986], [0.207, 0.595, 18.779], [0.404, 6.954, 22.376], [2.153, 9.538, 21.279], [3.906, 5.694, 20.796], [5.723, 8.372, 17.097], [1.844, 1.443, 15.919], [3.522, 2.399, 18.352], [7.397, 1.704, 22.376], [9.157, 8.1, 22.808], [2.073, 4.622, 19.009], [8.465, 1.5, 16.716], [5.793, 4.617, 15.554], [1.501, 0.181, 16.089], [4.202, 4.416, 13.221], [3.446, 8.954, 13.859], [6.354, 1.239, 15.155], [5.22, 0.966, 11.046], [2.234, 10.065, 18.95], [9.727, 4.179, 14.357], [6.578, 0.97, 10.765], [0.368, 9.73, 13.589], [4.26, 2.53, 15.964], [4.219, 5.608, 15.037]]}, "structure_after_r2SCAN": {"cell_angstrom": [10.5, 10.5, 28.0], "elements": "Si Si O O O Si O Si Si O O Si O O Si O O O O O O Si O O Si Si Si Si O O O Si O O O O Si O Si O O O O O Si O O O Si O O Si O Si O O Si O O O Si O Si O O O O O Si O Si O O O O Hf O Hf O Hf O O Hf O Hf Hf O O Hf O O O Hf O Hf O Hf O O O Hf O Hf O Hf Hf O Hf O O O O O O O O O O O O Hf O O O O Hf Hf O O Hf O O O Hf Hf Hf O Hf O O Hf O O O O B O Pa O O O O B O O Pa", "tags": "011011000100011110110110101111011001110111111100100100111010000011000100212111112222122221121212211111221112212111212121221212121222212221112211111111111111", "positions_angstrom": [[5.265, 9.789, 6.248], [7.414, 5.872, 9.253], [10.475, 7.252, 14.273], [4.364, 3.748, 6.653], [8.441, 5.395, 10.398], [10.69, 3.698, 13.078], [2.082, 4.79, 7.304], [4.171, 7.804, 8.262], [0.012, 1.104, 6.975], [3.101, 10.323, 12.265], [4.382, 6.175, 7.981], [0.307, 8.926, 5.984], [2.952, 1.602, 7.458], [9.04, 0.557, 14.198], [8.971, 9.595, 11.033], [1.098, 10.29, 16.97], [5.185, 6.545, 11.959], [5.263, 8.869, 7.626], [7.794, 10.0, 16.623], [9.865, 0.376, 11.554], [6.665, 4.502, 8.774], [1.623, 6.099, 11.762], [1.786, 2.918, 9.212], [0.81, 10.486, 6.087], [10.29, 0.631, 13.127], [8.231, 9.89, 6.22], [10.676, 8.288, 13.094], [5.278, 7.656, 10.793], [3.021, 5.577, 11.149], [0.517, 2.086, 13.202], [0.596, 0.721, 8.473], [5.25, 1.206, 15.515], [10.027, 3.772, 11.57], [3.448, 6.298, 5.612], [4.139, 8.991, 5.322], [5.104, 9.116, 11.487], [4.068, 10.512, 11.022], [3.08, 7.047, 14.332], [2.056, 1.378, 8.791], [1.475, 7.658, 12.23], [9.279, 8.63, 9.744], [2.737, 9.707, 15.556], [6.473, 7.104, 9.829], [1.326, 4.978, 12.946], [9.953, 4.825, 10.328], [7.19, 2.234, 10.342], [1.498, 8.148, 5.192], [10.365, 4.466, 8.78], [8.221, 0.729, 15.592], [6.758, 9.815, 5.562], [2.825, 8.132, 7.403], [6.084, 3.276, 9.684], [8.307, 6.558, 8.073], [2.994, 7.885, 5.795], [3.974, 7.882, 9.828], [3.046, 0.472, 9.787], [4.431, 5.056, 11.782], [8.932, 0.849, 6.612], [9.277, 8.518, 12.244], [9.318, 9.075, 5.294], [3.603, 5.219, 6.873], [0.397, 2.699, 6.865], [4.455, 2.186, 7.26], [5.073, 0.924, 6.423], [5.145, 4.047, 10.749], [0.49, 6.011, 10.635], [5.297, 2.321, 8.659], [10.45, 8.149, 7.402], [1.056, 3.74, 7.973], [7.501, 10.337, 10.834], [9.045, 8.014, 8.231], [8.076, 9.159, 7.653], [2.727, 5.798, 22.718], [4.428, 4.992, 17.15], [9.722, 5.798, 22.714], [1.001, 5.75, 15.164], [5.455, 8.17, 14.908], [4.339, 6.236, 18.76], [4.282, 7.75, 17.172], [8.103, 0.569, 18.568], [9.716, 2.989, 22.774], [2.721, 0.548, 22.724], [0.974, 1.84, 22.352], [0.978, 0.586, 20.768], [9.764, 3.358, 17.611], [9.729, 9.677, 21.254], [9.727, 0.549, 22.726], [0.973, 3.312, 20.966], [4.475, 7.088, 22.35], [7.528, 7.129, 16.803], [6.15, 7.286, 18.846], [6.224, 8.238, 22.777], [7.942, 6.148, 18.533], [6.22, 0.548, 22.71], [2.467, 8.585, 17.434], [7.982, 0.581, 20.768], [2.725, 4.426, 21.246], [8.009, 4.36, 17.375], [1.182, 2.5, 17.966], [9.669, 7.088, 18.684], [6.082, 3.675, 17.331], [6.34, 9.894, 19.004], [9.72, 4.423, 21.248], [7.96, 5.834, 20.768], [0.862, 6.066, 18.631], [4.728, 0.783, 18.673], [9.739, 9.927, 19.089], [6.218, 4.428, 21.25], [2.727, 2.99, 22.775], [1.35, 7.116, 16.757], [2.725, 8.24, 22.776], [2.686, 4.643, 15.38], [5.022, 10.602, 16.749], [6.543, 1.902, 18.286], [7.979, 8.558, 20.965], [9.532, 1.946, 19.073], [6.22, 5.796, 22.728], [4.757, 0.455, 14.179], [4.462, 0.579, 20.763], [9.835, 4.618, 19.179], [6.225, 9.67, 21.247], [6.217, 2.988, 22.775], [2.545, 7.369, 19.043], [4.476, 8.555, 20.957], [0.625, 4.751, 16.943], [4.47, 1.839, 22.344], [2.763, 3.367, 17.025], [4.472, 3.302, 20.949], [6.08, 4.726, 19.085], [7.974, 7.088, 22.352], [0.978, 8.558, 20.955], [0.979, 5.836, 20.763], [7.967, 3.308, 20.955], [0.753, 0.746, 18.76], [0.977, 7.092, 22.346], [2.726, 9.676, 21.248], [4.479, 5.832, 20.766], [6.261, 8.512, 17.125], [2.341, 1.592, 15.865], [4.013, 2.522, 18.35], [7.97, 1.842, 22.346], [9.73, 8.238, 22.778], [2.643, 4.766, 18.974], [9.032, 1.621, 16.672], [6.27, 4.746, 15.454], [2.022, 0.329, 16.057], [4.424, 4.478, 13.241], [3.926, 9.068, 13.851], [6.84, 1.491, 15.246], [5.36, 0.984, 10.963], [2.802, 10.182, 18.931], [10.153, 4.219, 14.497], [6.732, 0.98, 10.736], [0.673, 9.802, 13.523], [4.713, 2.661, 15.959], [4.666, 5.727, 15.011]]}, "run_times": ["melt and quench of 2 cells with the learned potential PET-MAD, 64 runs (156 atoms): 2,902 to 4,770 s each on 4 vCPUs (AMD EPYC).", "r²SCAN relaxation, 127 runs (156 atoms): 248 to 3,036 s each on 16 vCPUs (AMD EPYC, Intel Xeon).", "HSE06 single point, 4 runs (156 atoms): 382 to 562 s each on 16 vCPUs (AMD EPYC)."]}